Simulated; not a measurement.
{"formula": "NbMnGe", "space_group": "P-62m", "property": "electric field gradients and quadrupole couplings", "method": {"name": "r²SCAN", "program": "dft", "known_error": "In our tests on 74 crystals, none a known magnet or with a U, 83 quadrupole couplings lay typically 10% from the measured ones, but small ones can be far off, and in four salts with nearly degenerate d orbitals Fe's Mössbauer splittings were mostly 1.6 to 3 times too large."}, "notes": ["The gradients are for atoms at rest. Vzz is the tensor's principal value of largest size. A coupling is the size of eQVzz/h, for the isotope's tabulated quadrupole moment Q (Stone, IAEA, INDC(NDS)-0833, 2021). A site's number counts its element's sites in the structure's order.", "The remaining notes are on the crystal's structure and ground state.", "A non-collinear magnetic order, of which none was calculated, may be lower.", "r²SCAN can give a metal moments that are too large, or that the real one lacks, and can choose the wrong order.", "r²SCAN's large moments on Mn made several metals' volumes over 5% too large in our tests."], "caution": "Some of these results are doubtful; see the notes after them.", "values": {"sites": {"Nb": {"Vzz_1e21_V_per_m2": 2.82, "asymmetry": 0.88, "Vzz_axis": "at right angles to c", "isotope": "93Nb", "quadrupole_coupling_size_MHz": 21.8, "highest_NQR_line_MHz": 3.39}, "Mn": {"Vzz_1e21_V_per_m2": 1.21, "asymmetry": 0.76, "isotope": "55Mn", "quadrupole_coupling_size_MHz": 9.63, "highest_NQR_line_MHz": 2.65}, "Ge1": {"Vzz_1e21_V_per_m2": -2.22, "asymmetry": 0.18, "isotope": "73Ge", "quadrupole_coupling_size_MHz": 10.5, "highest_NQR_line_MHz": 1.75}, "Ge2": {"Vzz_1e21_V_per_m2": 0.46, "asymmetry": 0.62, "isotope": "73Ge", "quadrupole_coupling_size_MHz": 2.2, "highest_NQR_line_MHz": 0.355}}}, "structure": {"cell": {"a": 6.649, "c": 3.618}, "sites": [["Nb", "3f", 0.4114, 0, 0], ["Mn", "3g", 0.7486, 0, 0.5], ["Ge", "1a", 0, 0, 0], ["Ge", "2d", "1/3", "2/3", 0.5]], "relaxed_in": "r²SCAN", "starting_structure": "a measured one from the Crystallography Open Database"}, "ground_state": {"method": "r²SCAN", "program": "dft", "energy_above_hull_meV_per_atom": 0, "magnetic_order": "antiferromagnetic"}, "notes_on_the_results": {"notes": ["By Löwdin's projections, Nb's d orbitals hold 4.48 electrons, and dxy + dx²−y² − (dxz + dyz)/2 − dz² is +0.12, with z along the axis of Vzz. These counts move charge from anions to cations, so they compare only between sites with like neighbours, and to about 0.03 electron. A positive imbalance makes Vzz more positive, but uneven p orbitals, which aren't counted, often outweigh it.", "At Mn, Ge1 and Ge2, a coarser mesh of k-points may change the gradient by up to a quarter, or by 0.04 × 10²¹ V/m² where it is small.", "The gradients are those of the magnetic state, whose order, uneven filling of the orbitals or slight distortion can give a site a gradient or an asymmetry that the structure's symmetry forbids. Where it makes a site's atoms differ, the largest is given. Vzz runs from −2.37 to +2.82 at Nb and from −0.79 to +1.21 at Mn. An NQR line leaves out the hyperfine field of that order, which would split it.", "Where the asymmetry is near 1, Vzz's sign and axis say little.", "The remaining notes are on the crystal's structure and ground state.", "In its magnetic order, a distortion shifts atoms by up to 0.02 Å, which is averaged out in the structure that is given."]}, "run_times": {"this_property": ["r²SCAN single point with electric field gradients, 2 runs (18 atoms, spin-polarised): 80 s (360 k-points) and 4.6 min (672 k-points) on 16 vCPUs.", "r²SCAN single point (18 atoms, 360 k-points, spin-polarised): 1.9 min on 16 vCPUs (AMD EPYC).", "Together these used 2.1 vCPU-hours."]}}